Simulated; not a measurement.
{"formula": "LaCoAsO6", "space_group": "C2", "property": "magnetic ordering temperature, exchange couplings and magnons", "method": {"name": "r²SCAN+U (U = 2.3 eV on Co) fit to collinear orders' energies, with a classical Monte Carlo", "program": "The DFT code and UppASD 6.0.2", "known_error": "On oxides and fluorides with a U it was mostly too low, and came within a quarter of the measured ordering temperature for 7 of 9 in our first test but only 1 of 11 in a second, where it gave 0.1 to 2 times the measured one, and it was far too high for a ferromagnetic iodide."}, "notes": ["These values belong to the calculated collinear order, which may well not be the real one, and another order would have others.", "The couplings are from the energies of collinear orders, with the relaxed crystal held. 20 runs were made, in cells of up to 36 atoms. The k-meshes have 24 to 60 points.", "The model leaves out anisotropy, which can hold a collinear order against a small gain.", "The Curie–Weiss temperature is much rougher than an ordering temperature, and can have the wrong sign where couplings compete.", "A coupling's neighbours are the number of such pairs that an atom of its first site has, on average.", "With the same couplings, quantum spins S would have mean-field and Curie–Weiss temperatures (S + 1)/S times as large as these classical ones.", "With a U the couplings and magnons may still be too strong. Classical spins order too low, which can hide that in the temperature.", "The remaining notes are on the crystal's structure and ground state.", "The crystal's structure is within 0.1 Å of space group P312.", "In our tests on oxides, the gap in r²SCAN with a U missed measured ones by 0.5 eV on average, and was about as often too wide as too narrow.", "r²SCAN+U can choose the wrong magnetic order, or give one to a crystal that really has none.", "With a U, an order of the d orbitals can distort a crystal far more than it really does."], "caution": "Some of these results are doubtful; see the notes after them.", "values": {"curie_temperature_K": null, "mean_field_temperature_K": null, "curie_weiss_temperature_K": 0.94, "model_keeps_the_order": false, "magnon_bandwidth_meV": null, "mean_spins_with_what_they_induce_μB": {"Co": 1.0}, "chief_couplings": [{"pair": "Co–Co", "distance_Å": 4.88, "neighbours": 4, "J_meV": 0.04}, {"pair": "Co–Co", "distance_Å": 4.91, "neighbours": 2, "J_meV": 0.19}, {"pair": "Co–Co", "distance_Å": 5.23, "neighbours": 2, "J_meV": -0.02}, {"pair": "Co–Co", "distance_Å": 7.13, "neighbours": 2, "J_meV": -0.14}, {"pair": "Co–Co", "distance_Å": 7.13, "neighbours": 4, "J_meV": 0.0}, {"pair": "Co–Co", "distance_Å": 7.18, "neighbours": 4, "J_meV": 0.01}, {"pair": "Co–Co", "distance_Å": 7.22, "neighbours": 2, "J_meV": 0.0}]}, "structure": {"cell": {"a": 4.915, "b": 8.434, "c": 5.231, "beta": 90.72}, "sites": [["La", "2a", 0, 0, 0], ["Co", "2b", 0, 0.6678, 0.5], ["As", "2b", 0, 0.33, 0.5], ["O", "4c", 0.1194, 0.4938, 0.6985], ["O", "4c", 0.1853, 0.1887, 0.7001], ["O", "4c", 0.195, 0.8063, 0.6995]], "relaxed_in": "r²SCAN+U (U = 2.3 eV on Co)", "starting_structure": "a calculated one from the Alexandria database"}, "ground_state": {"method": "r²SCAN+U", "program": "dft", "energy_above_hull_meV_per_atom": 93, "magnetic_order": "ferromagnetic", "kind_of_order_is_decided_in_this_method": false}, "notes_on_the_results": {"notes": ["They are fitted to E = −Σ J e·e over pairs of unit vectors, so a positive J favours parallel spins. There are 7 couplings, out to 7.2 Å, which take in those of longer bonds. The fit misses the energies by 0.00 meV per spin, where those energies span 0.71 meV per spin. One of the orders lies 0.28 meV per spin below the calculated order.", "All of one atom's couplings add up to: Co +0.24 meV.", "Cooled in UppASD, the model ends in another collinear order, 0.28 meV per spin below this order. That gain is 69.5% of the cooled state's energy. In that state the Co–Co pairs at 7.13 Å that are parallel in this order have a mean cosine of −1.00, and the Co–Co pairs at 7.18 Å that are parallel in this order have a mean cosine of −1.00.", "In a classical Monte Carlo (UppASD) the cooled state orders at 2.1 K, against 3.1 K in mean field. Since that state isn't the collinear order that was calculated, neither of its temperatures is given as a value.", "The remaining notes are on the crystal's structure and ground state.", "The crystal's relaxation began in space group P312 with 9 atoms in the primitive cell, and didn't keep that symmetry.", "The magnetic order is undecided, since the lowest states are too close to rank with confidence.", "The gap depends on the order: in r²SCAN+U and on the same k-points, another state, with opposed spins and no net moment, has a gap that is 0.12 eV wider."]}, "run_times": {"this_property": ["r²SCAN+U single point, 6 runs (18 atoms, spin-polarised): from 28 s to 43 s (both of those: 48 k-points) on 4 vCPUs (AMD EPYC), summing to 3.5 min.", "r²SCAN+U single point, 14 runs (spin-polarised): from 14 s (18 atoms, 50 k-points) to 45 s (36 atoms, 24 k-points) on 16 vCPUs (AMD EPYC), summing to 6.5 min.", "UppASD, classical Heisenberg Monte Carlo temperature scan with the model's ground state (1 spin and 10 couplings per cell, supercells of some thousands of spins): 18 s on 16 vCPUs (Intel Xeon).", "Together these used 2.0 vCPU-hours."]}}